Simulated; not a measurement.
{"material": "ZrSi on GaAs(001)", "family": "semiconductors under one contact", "design": {"semiconductor": "GaAs", "face": "(001)", "contact": "ZrSi"}, "name": "ZrSi on GaAs(001)", "semiconductor": "GaAs", "semiconductor_face": "(001)", "contact": "ZrSi", "contact_structure": "FeB type", "contact_space_group": "Pnma", "spin": "none, so any magnetic order is left out", "terminating_element": null, "segregated_element": null, "method": "Periodic cells of alternating semiconductor and contact, each with two interfaces and its own orientation of the contact, which takes the strain. The learned potential PET-MAD chose each cell's endings and arrangement. Our DFT code then relaxed all but the semiconductor's middle in r²SCAN (PAW, 480 eV). A barrier joins r²SCAN's Fermi level to the bulk's HSE06 band edges through the electrostatic potential in that middle, with spin–orbit coupling in the valence edge. It and the interface energy are means of the cell's two interfaces. The interface energy is against the bulk semiconductor and the strained contact, whose strain energy is the learned potential's, at the chemical potentials given, which are in the middle of any range that is left free, and against the pure element for any added atoms. That with no reservoir has each cell at the potentials that favour it least, of those that the two crystals allow. A relaxation has settled once its forces are under 0.12 eV/Å and the next step promises under 0.03 eV, or once they are under 0.35 eV/Å and two steps have gained under 0.03 eV.", "check_against_measurements": {"summary": "The calculated electron barriers were compared with 84 published values, for cleanly laid metals and a few silicides on 16 semiconductors, and their difference between two semiconductors under one contact was 0.42 eV off (root mean square), or 0.38 eV without two partly finished cases. Diamond, SiC, GaN and ZnO were then set aside, as their barriers had been 0.6 to 1.2 eV off in separate checks of changing the contact, and on the other eleven it was 0.30 eV off, against 0.58 eV for predicting none, with barriers that were 0.16 eV too low on average, and nearly 0.4 eV on ZnS, ZnTe and CdTe. The difference between two contacts on one III–V crystal was worse than predicting none, and so was that between two nitrides or other such compounds on Si or Ge. On Ge, counting a later comparison, six of the seven contacts that were calculated under 0.35 eV measure 0.49 to 0.60. The ordered alloys, InAs, GaSb, AlSb, AlP, BP, BAs, BeTe, CdSe, the polar faces of CdS, compound contacts on any of these but Si and Ge, hole barriers, interface energies and the effect of changing the face are unchecked.", "properties": {"electron barrier": {"bar": "missed, with an error in a change of 0.42 eV, against a bar of 0.40 and 1.50 for predicting no change, once two partly finished cases are counted", "least_change_taken_as_resolved": "0.45 eV"}}, "failed": {"a barrier's change between two contacts on one III–V crystal": "an error in a change of 0.22 eV, against a bar of 0.40 and 0.17 for predicting no change", "a barrier's change between two nitrides or other such compounds on Si or Ge": "an error in a change of 0.36 eV, against a bar of 0.40 and 0.26 for predicting no change"}}, "notes": ["arsenic's chemical potential is against its layers as r²SCAN relaxed them, which lie much further apart than in grey arsenic", "every interface is clean and at 0 K; the search lets the outer 3 to 4 Å of each crystal mix, which for a reactive metal can take up most or all of the contact, as that may be only 11 Å thick", "the search is short and can miss the lowest arrangement, and the barriers have no image lowering or band bending", "the k-mesh is shifted to leave out the zone's centre, so states at a band's very edge aren't sampled; a negative barrier means that the Fermi level lies in the band, and its size is rough", "VASP supplied the band edges' small steps from the k-mesh to the true extrema, and the spin–orbit shift"], "caution": "Some of these results are doubtful; see the notes after them.", "electron_barrier_eV": 0.65, "hole_barrier_eV": 0.58, "hse06_band_gap_eV": 1.23, "interface_energy_J_per_m2": 0.61, "interface_energy_with_no_reservoir_J_per_m2": 1.79, "values_are": "means over the cells", "cells_without_a_result": 0, "barrier_standard_error_eV": 0.11, "barrier_standard_error_is": "from the difference between a cell's two interfaces", "chemical_potentials_against_the_elements_eV": {"Ga": -0.45, "As": -0.45, "Zr": -0.99, "Si": -0.99}, "cells": [{"contact_face": "(100)", "contact_strains_percent": [1.2, -5.5], "area_angstrom2": 96.5, "formula": "As55Ga48Si30Zr41", "electron_barrier_eV": 0.65, "hole_barrier_eV": 0.57, "interface_energy_J_per_m2": 0.7, "rough_electron_barriers_at_the_semiconductors_upper_and_lower_faces_from_the_field_in_its_middle_eV": [0.81, 0.5], "k_mesh": [4, 4, 1], "largest_force_eV_per_angstrom": 0.093, "relaxation_settled": true, "thickest_mixed_layer_angstrom": 1.7, "contact_atoms": 71, "contact_atoms_over_3.6_angstrom_from_the_semiconductors": 50, "structure_from_the_learned_potential": {"lattice_angstrom": [[4.01, 8.019, 0.0], [-8.019, 8.019, 0.0], [-0.871, 0.978, 37.596]], "species": ["Si", "Si", "Si", "Si", "Si", "Si", "Si", "Si", "Si", "Si", "Zr", "Zr", "Zr", "Zr", "Zr", "Zr", "Zr", "Zr", "Zr", "Zr", "As", "As", "As", "As", "As", "As", "As", "Ga", "Zr", "Ga", "Ga", "Ga", "Ga", "Ga", "As", "As", "As", "As", "As", "As", "Ga", "Ga", "Ga", "Ga", "Ga", "Ga", "As", "As", "As", "As", "As", "As", "Ga", "Ga", "Ga", "Ga", "Ga", "Ga", "As", "As", "As", "As", "As", "As", "Ga", "Ga", "Ga", "Ga", "Ga", "Ga", "As", "As", "As", "As", "As", "As", "Ga", "Ga", "Ga", "Ga", "Ga", "Ga", "As", "As", "As", "As", "As", "As", "Ga", "Ga", "Ga", "Ga", "Ga", "Ga", "As", "As", "As", "As", "As", "As", "Ga", "Ga", "Ga", "Ga", "Ga", "Ga", "As", "As", "As", "As", "As", "As", "Ga", "Ga", "Ga", "Ga", "Ga", "Ga", "As", "As", "As", "As", "As", "As", "Zr", "Zr", "Zr", "Zr", "Zr", "Zr", "Zr", "Zr", "Zr", "Zr", "Si", "Si", "Si", "Si", "Si", "Si", "Si", "Si", "Si", "Si", "Zr", "Zr", "Zr", "Zr", "Zr", "Zr", "Zr", "Zr", "Zr", "Zr", "Si", "Si", "Si", "Si", "Si", "Si", "Si", "Si", "Si", "Si", "Zr", "Zr", "Zr", "Zr", "Zr", "Zr", "Zr", "Zr", "Zr", "Zr"], "cartesian_positions_angstrom": [[-3.882, 10.579, -15.594], [-1.494, 5.732, -15.573], [-7.107, 8.922, -15.571], [-0.685, 12.154, -15.568], [1.734, 7.364, -15.562], [-1.314, 1.443, -14.942], [-6.158, 11.036, -14.942], [-3.74, 6.229, -14.926], [-2.933, 12.653, -14.902], [-0.53, 7.837, -14.896], [-4.853, 8.575, -14.143], [0.719, 5.346, -14.092], [-2.502, 3.715, -14.059], [-1.673, 10.146, -14.051], [-4.106, 14.941, -13.962], [1.164, 8.639, -12.959], [-2.147, 6.916, -12.9], [-4.533, 11.728, -12.91], [0.301, 2.164, -12.885], [-5.259, 5.34, -12.847], [-6.333, 7.914, -12.172], [-0.838, 4.537, -12.106], [-3.308, 9.433, -12.008], [2.01, 6.263, -11.966], [-0.152, 10.812, -11.835], [-3.464, 13.335, -11.132], [-3.604, 6.135, -10.875], [-1.778, 2.441, -10.705], [3.71, 7.9, -10.467], [-6.272, 10.522, -10.487], [-1.841, 10.008, -10.071], [-1.373, 5.966, -9.687], [1.169, 6.088, -9.591], [-5.645, 6.026, -9.599], [-6.079, 8.254, -8.652], [-1.969, 3.866, -8.594], [1.959, 4.019, -8.535], [1.934, 8.221, -8.49], [-1.918, 8.082, -8.509], [-1.997, 11.914, -8.482], [-3.996, 8.077, -7.152], [-0.01, 3.899, -7.105], [-3.96, 3.964, -7.125], [-4.047, 12.031, -7.119], [4.003, 8.011, -7.093], [-0.031, 8.072, -6.984], [-0.001, 1.966, -5.643], [-0.003, 5.97, -5.699], [0.015, 10.062, -5.617], [-4.011, 6.024, -5.747], [-4.025, 10.038, -5.686], [-4.007, 14.021, -5.693], [-6.015, 6.015, -4.253], [-6.015, 10.024, -4.253], [2.005, 6.015, -4.253], [-2.005, 2.005, -4.253], [-2.005, 6.015, -4.253], [-2.005, 10.024, -4.253], [-6.015, 8.019, -2.835], [2.005, 4.01, -2.835], [2.005, 8.019, -2.835], [-2.005, 4.01, -2.835], [-2.005, 8.019, -2.835], [-2.005, 12.029, -2.835], [-4.01, 4.01, -1.418], [-4.01, 8.019, -1.418], [-4.01, 12.029, -1.418], [0.0, 0.0, -1.418], [0.0, 4.01, -1.418], [0.0, 8.019, -1.418], [-4.01, 6.015, 0.0], [-4.01, 10.024, 0.0], [-4.01, 14.034, 0.0], [0.0, 2.005, 0.0], [0.0, 6.015, 0.0], [0.0, 10.024, 0.0], [-2.005, 2.005, 1.418], [-2.005, 6.015, 1.418], [-2.005, 10.024, 1.418], [-6.015, 6.015, 1.418], [-6.015, 10.024, 1.418], [2.005, 6.015, 1.418], [-2.005, 4.01, 2.835], [-2.005, 8.019, 2.835], [-2.005, 12.029, 2.835], [-6.015, 8.019, 2.835], [2.005, 4.01, 2.835], [2.005, 8.019, 2.835], [0.0, 0.0, 4.253], [0.0, 4.01, 4.253], [0.0, 8.019, 4.253], [-4.01, 4.01, 4.253], [-4.01, 8.019, 4.253], [-4.01, 12.029, 4.253], [-0.002, 2.005, 5.707], [-0.02, 6.021, 5.631], [-0.056, 10.028, 5.711], [-4.01, 6.014, 5.661], [-3.955, 10.02, 5.712], [-3.993, 14.026, 5.63], [2.003, 6.018, 6.976], [-1.994, 6.156, 7.069], [-2.019, 13.902, 7.068], [-5.968, 9.981, 7.094], [-2.056, 2.054, 7.096], [-2.004, 10.027, 7.279], [-5.943, 7.873, 8.431], [-2.087, 4.162, 8.434], [-5.955, 12.074, 8.424], [1.942, 7.978, 8.423], [-1.933, 7.998, 8.732], [-2.074, 12.058, 8.728], [-0.01, 4.105, 9.658], [-4.009, 15.95, 9.665], [-4.044, 7.348, 9.913], [-3.984, 4.699, 9.922], [0.227, 7.99, 10.216], [-4.229, 12.046, 10.205], [-0.006, 2.01, 10.787], [0.305, 5.358, 11.786], [-4.319, 14.711, 11.795], [-5.099, 8.439, 11.938], [-2.932, 3.608, 11.947], [-2.015, 10.03, 11.989], [-6.374, 10.812, 12.685], [2.362, 9.244, 12.69], [-4.019, 6.013, 12.73], [-3.184, 12.346, 12.763], [-0.832, 7.701, 12.765], [2.01, 6.007, 13.787], [-1.218, 4.444, 13.847], [-6.787, 7.572, 13.856], [-0.423, 10.825, 13.98], [-3.588, 9.213, 13.984], [0.062, 1.895, 14.697], [-2.371, 6.712, 14.741], [-1.549, 13.136, 14.754], [0.86, 8.309, 14.742], [-4.762, 11.522, 14.756], [1.004, 4.007, 15.359], [-3.814, 13.62, 15.385], [-2.18, 2.394, 15.392], [-4.612, 7.195, 15.435], [-1.384, 8.785, 15.455], [-2.575, 11.163, 16.401], [3.048, 7.94, 16.352], [-3.364, 4.738, 16.389], [-5.785, 9.55, 16.375], [-0.158, 6.331, 16.356], [-2.969, 7.929, 17.46], [-5.376, 12.746, 17.426], [0.257, 9.541, 17.447], [-6.185, 6.326, 17.444], [-0.547, 3.123, 17.423], [-4.215, 10.424, 18.422], [1.401, 7.216, 18.402], [-0.998, 12.03, 18.421], [-7.423, 8.819, 18.406], [-1.796, 5.617, 18.414], [-1.944, 9.913, 19.017], [-4.363, 14.725, 19.012], [-2.744, 3.498, 19.007], [-5.164, 8.308, 19.018], [0.464, 5.1, 19.012], [-3.192, 12.412, 19.983], [2.419, 9.195, 19.981], [-3.996, 5.987, 19.989], [-6.406, 10.794, 19.989], [-0.782, 7.591, 20.0], [-3.582, 9.19, 21.051], [2.021, 5.99, 21.063], [-0.379, 10.791, 21.057], [-6.806, 7.578, 21.053], [-1.19, 4.377, 21.042]]}, "structure_relaxed_in_r2scan": {"lattice_angstrom": [[4.01, 8.019, 0.0], [-8.019, 8.019, 0.0], [-0.874, 1.004, 37.56]], "species": ["Si", "Si", "Si", "Si", "Si", "Si", "Si", "Si", "Si", "Si", "Zr", "Zr", "Zr", "Zr", "Zr", "Zr", "Zr", "Zr", "Zr", "Zr", "As", "As", "As", "As", "As", "As", "As", "Ga", "Zr", "Ga", "Ga", "Ga", "Ga", "Ga", "As", "As", "As", "As", "As", "As", "Ga", "Ga", "Ga", "Ga", "Ga", "Ga", "As", "As", "As", "As", "As", "As", "Ga", "Ga", "Ga", "Ga", "Ga", "Ga", "As", "As", "As", "As", "As", "As", "Ga", "Ga", "Ga", "Ga", "Ga", "Ga", "As", "As", "As", "As", "As", "As", "Ga", "Ga", "Ga", "Ga", "Ga", "Ga", "As", "As", "As", "As", "As", "As", "Ga", "Ga", "Ga", "Ga", "Ga", "Ga", "As", "As", "As", "As", "As", "As", "Ga", "Ga", "Ga", "Ga", "Ga", "Ga", "As", "As", "As", "As", "As", "As", "Ga", "Ga", "Ga", "Ga", "Ga", "Ga", "As", "As", "As", "As", "As", "As", "Zr", "Zr", "Zr", "Zr", "Zr", "Zr", "Zr", "Zr", "Zr", "Zr", "Si", "Si", "Si", "Si", "Si", "Si", "Si", "Si", "Si", "Si", "Zr", "Zr", "Zr", "Zr", "Zr", "Zr", "Zr", "Zr", "Zr", "Zr", "Si", "Si", "Si", "Si", "Si", "Si", "Si", "Si", "Si", "Si", "Zr", "Zr", "Zr", "Zr", "Zr", "Zr", "Zr", "Zr", "Zr", "Zr"], "cartesian_positions_angstrom": [[-3.888, 10.563, -15.601], [-1.488, 5.726, -15.575], [-7.105, 8.899, -15.582], [-0.677, 12.135, -15.57], [1.737, 7.343, -15.556], [-1.309, 1.424, -14.932], [-6.163, 11.015, -14.944], [-3.743, 6.204, -14.899], [-2.925, 12.616, -14.871], [-0.522, 7.83, -14.881], [-4.862, 8.561, -14.153], [0.72, 5.318, -14.084], [-2.49, 3.704, -14.069], [-1.68, 10.149, -14.06], [-4.099, 14.94, -13.949], [1.155, 8.655, -12.932], [-2.158, 6.922, -12.904], [-4.574, 11.701, -12.902], [0.305, 2.17, -12.882], [-5.258, 5.322, -12.813], [-6.335, 7.923, -12.157], [-0.874, 4.562, -12.092], [-3.325, 9.416, -12.009], [1.988, 6.315, -11.937], [-0.151, 10.852, -11.831], [-3.488, 13.334, -11.151], [-3.644, 6.231, -10.853], [-1.728, 2.463, -10.762], [3.733, 7.95, -10.485], [-6.325, 10.553, -10.496], [-1.864, 10.027, -10.085], [-1.36, 5.98, -9.706], [1.176, 6.117, -9.569], [-5.683, 6.042, -9.596], [-6.082, 8.248, -8.601], [-1.967, 3.866, -8.62], [1.961, 4.026, -8.535], [1.982, 8.194, -8.459], [-1.921, 8.094, -8.504], [-2.002, 11.926, -8.47], [-3.999, 8.082, -7.15], [-0.014, 3.901, -7.108], [-3.949, 3.969, -7.134], [-4.049, 12.025, -7.108], [4.024, 7.988, -7.062], [-0.015, 8.079, -6.99], [-0.001, 1.965, -5.637], [-0.007, 5.974, -5.697], [0.015, 10.066, -5.618], [-4.007, 6.024, -5.742], [-4.024, 10.034, -5.675], [-4.007, 14.007, -5.669], [-6.015, 6.015, -4.253], [-6.015, 10.024, -4.253], [2.005, 6.015, -4.253], [-2.005, 2.005, -4.253], [-2.005, 6.015, -4.253], [-2.005, 10.024, -4.253], [-6.015, 8.019, -2.835], [2.005, 4.01, -2.835], [2.005, 8.019, -2.835], [-2.005, 4.01, -2.835], [-2.005, 8.019, -2.835], [-2.005, 12.029, -2.835], [-4.01, 4.01, -1.418], [-4.01, 8.019, -1.418], [-4.01, 12.029, -1.418], [0.0, 0.0, -1.418], [0.0, 4.01, -1.418], [0.0, 8.019, -1.418], [-4.01, 6.015, 0.0], [-4.01, 10.024, 0.0], [-4.01, 14.034, 0.0], [0.0, 2.005, 0.0], [0.0, 6.015, 0.0], [0.0, 10.024, 0.0], [-2.005, 2.005, 1.418], [-2.005, 6.015, 1.418], [-2.005, 10.024, 1.418], [-6.015, 6.015, 1.418], [-6.015, 10.024, 1.418], [2.005, 6.015, 1.418], [-2.005, 4.01, 2.835], [-2.005, 8.019, 2.835], [-2.005, 12.029, 2.835], [-6.015, 8.019, 2.835], [2.005, 4.01, 2.835], [2.005, 8.019, 2.835], [0.0, 0.0, 4.253], [0.0, 4.01, 4.253], [0.0, 8.019, 4.253], [-4.01, 4.01, 4.253], [-4.01, 8.019, 4.253], [-4.01, 12.029, 4.253], [-0.002, 2.005, 5.697], [-0.012, 6.024, 5.622], [-0.056, 10.028, 5.708], [-4.013, 6.015, 5.64], [-3.956, 10.021, 5.709], [-3.999, 14.026, 5.622], [2.005, 6.016, 6.98], [-1.998, 6.15, 7.037], [-2.017, 13.903, 7.041], [-5.978, 9.991, 7.088], [-2.047, 2.042, 7.089], [-2.006, 10.026, 7.283], [-5.954, 7.877, 8.391], [-2.075, 4.159, 8.387], [-5.96, 12.075, 8.42], [1.949, 7.976, 8.421], [-1.951, 7.976, 8.708], [-2.061, 12.076, 8.712], [-0.02, 4.113, 9.669], [-3.997, 15.94, 9.68], [-4.086, 7.346, 9.9], [-3.935, 4.686, 9.906], [0.208, 8.02, 10.185], [-4.224, 12.005, 10.191], [-0.002, 2.011, 10.753], [0.284, 5.351, 11.804], [-4.285, 14.694, 11.808], [-5.086, 8.425, 11.929], [-2.933, 3.604, 11.926], [-1.998, 10.023, 11.942], [-6.355, 10.78, 12.687], [2.356, 9.257, 12.687], [-4.003, 6.014, 12.784], [-3.185, 12.312, 12.763], [-0.813, 7.726, 12.754], [2.014, 5.999, 13.818], [-1.232, 4.434, 13.87], [-6.768, 7.572, 13.875], [-0.412, 10.817, 13.999], [-3.569, 9.22, 13.996], [0.065, 1.892, 14.692], [-2.355, 6.726, 14.76], [-1.558, 13.136, 14.766], [0.863, 8.316, 14.748], [-4.766, 11.529, 14.756], [0.997, 4.01, 15.376], [-3.814, 13.633, 15.408], [-2.183, 2.394, 15.415], [-4.601, 7.204, 15.46], [-1.382, 8.798, 15.477], [-2.572, 11.164, 16.384], [3.052, 7.95, 16.342], [-3.366, 4.743, 16.38], [-5.78, 9.558, 16.359], [-0.16, 6.33, 16.351], [-2.968, 7.944, 17.486], [-5.381, 12.753, 17.441], [0.255, 9.549, 17.467], [-6.186, 6.338, 17.464], [-0.555, 3.136, 17.444], [-4.211, 10.431, 18.404], [1.404, 7.221, 18.384], [-0.997, 12.037, 18.404], [-7.422, 8.826, 18.386], [-1.797, 5.624, 18.401], [-1.94, 9.918, 19.027], [-4.357, 14.723, 19.021], [-2.743, 3.499, 19.015], [-5.163, 8.311, 19.024], [0.468, 5.105, 19.021], [-3.184, 12.417, 19.962], [2.425, 9.192, 19.949], [-3.992, 5.991, 19.959], [-6.399, 10.795, 19.954], [-0.778, 7.598, 19.962], [-3.585, 9.194, 21.05], [2.026, 5.993, 21.069], [-0.381, 10.801, 21.061], [-6.801, 7.578, 21.058], [-1.19, 4.389, 21.039]]}}, {"contact_face": "(100)", "contact_strains_percent": [6.7, -0.3], "area_angstrom2": 64.3, "formula": "As38Ga32Si18Zr25", "electron_barrier_eV": 0.64, "hole_barrier_eV": 0.59, "interface_energy_J_per_m2": 0.52, "rough_electron_barriers_at_the_semiconductors_upper_and_lower_faces_from_the_field_in_its_middle_eV": [0.78, 0.49], "k_mesh": [6, 2, 1], "largest_force_eV_per_angstrom": 0.108, "relaxation_settled": true, "thickest_mixed_layer_angstrom": 1.9, "contact_atoms": 43, "contact_atoms_over_3.6_angstrom_from_the_semiconductors": 29, "structure_from_the_learned_potential": {"lattice_angstrom": [[4.01, 4.01, 0.0], [-8.019, 8.019, 0.0], [4.818, -2.808, 37.463]], "species": ["Si", "Si", "Si", "Si", "Si", "Si", "Zr", "Zr", "Zr", "Zr", "Zr", "Zr", "As", "As", "As", "As", "As", "Ga", "Ga", "Ga", "Ga", "As", "As", "As", "As", "Ga", "Ga", "Ga", "Ga", "As", "As", "As", "As", "Ga", "Ga", "Ga", "Ga", "As", "As", "As", "As", "Ga", "Ga", "Ga", "Ga", "As", "As", "As", "As", "Ga", "Ga", "Ga", "Ga", "As", "As", "As", "As", "Ga", "Ga", "Ga", "Ga", "As", "As", "As", "As", "Ga", "Ga", "Ga", "Ga", "As", "As", "As", "As", "Ga", "Ga", "Ga", "Ga", "Zr", "As", "As", "As", "As", "As", "Zr", "Zr", "Zr", "Zr", "Zr", "Zr", "Si", "Si", "Si", "Si", "Si", "Si", "Zr", "Zr", "Zr", "Zr", "Zr", "Zr", "Si", "Si", "Si", "Si", "Si", "Si", "Zr", "Zr", "Zr", "Zr", "Zr", "Zr"], "cartesian_positions_angstrom": [[-0.344, 2.332, -15.388], [-5.691, 7.656, -15.376], [-3.045, 5.004, -15.374], [-0.629, 4.705, -14.813], [2.067, 2.067, -14.814], [-3.278, 7.456, -14.804], [-4.02, 12.014, -13.946], [1.309, 6.661, -13.869], [-1.355, 9.345, -13.836], [-2.015, 6.025, -12.909], [0.74, 3.372, -12.872], [-4.741, 8.683, -12.858], [-1.036, 1.487, -11.978], [-3.012, 10.563, -11.946], [-0.002, 7.965, -11.862], [-4.017, 6.679, -11.217], [-0.001, 5.381, -11.206], [2.009, 2.007, -10.422], [-2.021, 6.01, -9.856], [-5.962, 6.154, -9.762], [1.976, 5.858, -9.758], [-6.065, 8.213, -8.539], [2.058, 3.806, -8.533], [-2.017, 3.958, -8.521], [-1.992, 8.059, -8.521], [-4.048, 8.067, -7.122], [0.035, 3.959, -7.12], [-8.016, 8.016, -7.069], [-4.01, 4.006, -7.06], [-0.013, 1.998, -5.662], [0.002, 5.983, -5.695], [-4.011, 6.041, -5.697], [-3.996, 10.025, -5.661], [-6.015, 6.015, -4.253], [2.005, 2.005, -4.253], [2.005, 6.015, -4.253], [-2.005, 6.015, -4.253], [-6.015, 8.019, -2.835], [2.005, 4.01, -2.835], [-2.005, 4.01, -2.835], [-2.005, 8.019, -2.835], [-4.01, 4.01, -1.418], [-4.01, 8.019, -1.418], [4.01, 4.01, -1.418], [0.0, 4.01, -1.418], [-4.01, 6.015, 0.0], [-4.01, 10.024, 0.0], [0.0, 2.005, 0.0], [0.0, 6.015, 0.0], [2.005, 6.015, 1.418], [-2.005, 6.015, 1.418], [-6.015, 6.015, 1.418], [2.005, 2.005, 1.418], [-2.005, 4.01, 2.835], [-2.005, 8.019, 2.835], [-6.015, 8.019, 2.835], [2.005, 4.01, 2.835], [4.01, 4.01, 4.253], [0.0, 4.01, 4.253], [0.0, 8.019, 4.253], [-4.01, 8.019, 4.253], [-0.012, 2.021, 5.614], [-0.056, 6.02, 5.677], [-3.993, 6.0, 5.723], [-3.984, 10.006, 5.699], [-2.024, 2.011, 6.98], [-2.014, 5.99, 7.195], [-5.981, 6.044, 7.169], [-6.051, 10.028, 7.034], [2.165, 4.077, 8.387], [-1.942, 3.897, 8.558], [-1.956, 7.977, 8.696], [-6.168, 8.065, 8.524], [0.196, 3.818, 9.751], [0.124, 7.684, 9.98], [-4.355, 9.341, 9.639], [-3.023, 7.694, 11.053], [-0.057, 0.028, 10.523], [1.673, 2.248, 11.093], [-0.359, 5.621, 11.306], [-4.045, 4.579, 12.255], [-1.328, 1.673, 12.26], [-6.712, 6.87, 12.384], [0.571, 3.669, 13.078], [-2.092, 6.288, 13.21], [-4.836, 8.989, 13.026], [-2.829, 2.914, 14.125], [-5.468, 5.594, 14.278], [-0.141, 0.257, 14.264], [-0.888, 4.821, 15.095], [-3.574, 7.571, 15.071], [1.798, 2.2, 15.046], [-1.128, 7.258, 15.701], [1.524, 4.614, 15.678], [-3.833, 9.945, 15.688], [-0.509, 2.556, 16.61], [-3.175, 5.241, 16.607], [-5.861, 7.914, 16.619], [2.814, 3.219, 17.664], [0.154, 5.884, 17.676], [-2.524, 8.568, 17.666], [0.86, 1.263, 18.597], [-1.808, 3.932, 18.592], [-4.481, 6.612, 18.595], [-1.544, 1.52, 19.169], [-4.221, 4.2, 19.162], [-6.9, 6.869, 19.164], [0.503, 3.575, 20.089], [-2.168, 6.243, 20.09], [-4.852, 8.919, 20.091], [-0.175, 0.219, 21.156], [-2.843, 2.899, 21.148], [-5.52, 5.577, 21.152]]}, "structure_relaxed_in_r2scan": {"lattice_angstrom": [[4.01, 4.01, 0.0], [-8.019, 8.019, 0.0], [4.767, -2.858, 37.32]], "species": ["Si", "Si", "Si", "Si", "Si", "Si", "Zr", "Zr", "Zr", "Zr", "Zr", "Zr", "As", "As", "As", "As", "As", "Ga", "Ga", "Ga", "Ga", "As", "As", "As", "As", "Ga", "Ga", "Ga", "Ga", "As", "As", "As", "As", "Ga", "Ga", "Ga", "Ga", "As", "As", "As", "As", "Ga", "Ga", "Ga", "Ga", "As", "As", "As", "As", "Ga", "Ga", "Ga", "Ga", "As", "As", "As", "As", "Ga", "Ga", "Ga", "Ga", "As", "As", "As", "As", "Ga", "Ga", "Ga", "Ga", "As", "As", "As", "As", "Ga", "Ga", "Ga", "Ga", "Zr", "As", "As", "As", "As", "As", "Zr", "Zr", "Zr", "Zr", "Zr", "Zr", "Si", "Si", "Si", "Si", "Si", "Si", "Zr", "Zr", "Zr", "Zr", "Zr", "Zr", "Si", "Si", "Si", "Si", "Si", "Si", "Zr", "Zr", "Zr", "Zr", "Zr", "Zr"], "cartesian_positions_angstrom": [[-0.322, 2.371, -15.366], [-5.688, 7.69, -15.37], [-3.029, 5.052, -15.349], [-0.621, 4.733, -14.801], [2.07, 2.075, -14.792], [-3.271, 7.474, -14.79], [-4.003, 12.056, -13.958], [1.351, 6.73, -13.876], [-1.344, 9.377, -13.848], [-1.988, 6.057, -12.892], [0.749, 3.382, -12.87], [-4.793, 8.655, -12.843], [-0.998, 1.545, -11.961], [-3.092, 10.52, -11.935], [-0.015, 8.023, -11.882], [-3.997, 6.69, -11.187], [-0.032, 5.294, -11.161], [2.026, 2.013, -10.379], [-2.006, 6.001, -9.846], [-5.975, 6.16, -9.795], [1.942, 5.868, -9.79], [-6.055, 8.209, -8.52], [2.049, 3.818, -8.518], [-2.029, 3.951, -8.508], [-1.987, 8.066, -8.521], [-4.037, 8.058, -7.116], [0.028, 3.962, -7.114], [-8.018, 8.016, -7.066], [-4.014, 4.007, -7.054], [-0.013, 1.997, -5.658], [-0.002, 5.985, -5.69], [-4.01, 6.04, -5.688], [-3.996, 10.024, -5.659], [-6.015, 6.015, -4.253], [2.005, 2.005, -4.253], [2.005, 6.015, -4.253], [-2.005, 6.015, -4.253], [-6.015, 8.019, -2.835], [2.005, 4.01, -2.835], [-2.005, 4.01, -2.835], [-2.005, 8.019, -2.835], [-4.01, 4.01, -1.418], [-4.01, 8.019, -1.418], [4.01, 4.01, -1.418], [0.0, 4.01, -1.418], [-4.01, 6.015, 0.0], [-4.01, 10.024, 0.0], [0.0, 2.005, 0.0], [0.0, 6.015, 0.0], [2.005, 6.015, 1.418], [-2.005, 6.015, 1.418], [-6.015, 6.015, 1.418], [2.005, 2.005, 1.418], [-2.005, 4.01, 2.835], [-2.005, 8.019, 2.835], [-6.015, 8.019, 2.835], [2.005, 4.01, 2.835], [4.01, 4.01, 4.253], [0.0, 4.01, 4.253], [0.0, 8.019, 4.253], [-4.01, 8.019, 4.253], [0.002, 2.026, 5.609], [-0.027, 6.022, 5.67], [-3.981, 5.997, 5.712], [-3.969, 10.01, 5.692], [-1.995, 2.017, 6.997], [-1.985, 5.997, 7.175], [-5.968, 6.04, 7.176], [-6.037, 10.013, 7.032], [2.187, 4.061, 8.366], [-1.904, 3.921, 8.566], [-1.961, 7.973, 8.662], [-6.153, 8.069, 8.525], [0.25, 3.863, 9.779], [0.116, 7.75, 9.947], [-4.347, 9.365, 9.695], [-3.097, 7.608, 11.009], [-0.037, 0.04, 10.507], [1.663, 2.226, 11.062], [-0.302, 5.708, 11.35], [-4.01, 4.669, 12.205], [-1.383, 1.653, 12.241], [-6.741, 6.862, 12.365], [0.542, 3.64, 13.067], [-2.108, 6.271, 13.204], [-4.893, 9.004, 13.027], [-2.855, 2.91, 14.134], [-5.512, 5.568, 14.267], [-0.188, 0.226, 14.258], [-0.927, 4.811, 15.076], [-3.606, 7.557, 15.024], [1.76, 2.198, 15.028], [-1.164, 7.241, 15.681], [1.48, 4.591, 15.641], [-3.881, 9.924, 15.661], [-0.533, 2.551, 16.558], [-3.207, 5.241, 16.56], [-5.882, 7.923, 16.567], [2.776, 3.206, 17.64], [0.12, 5.866, 17.654], [-2.561, 8.554, 17.635], [0.817, 1.236, 18.534], [-1.858, 3.912, 18.52], [-4.531, 6.588, 18.524], [-1.561, 1.52, 19.093], [-4.25, 4.19, 19.087], [-6.921, 6.865, 19.087], [0.469, 3.559, 19.968], [-2.209, 6.227, 19.97], [-4.892, 8.905, 19.985], [-0.213, 0.202, 21.076], [-2.896, 2.872, 21.047], [-5.558, 5.547, 21.062]]}}], "notes_on_the_results": {"notes": ["in cells 1 and 2 the two interfaces together are rich in the semiconductor's anions, as the search could choose among a face's endings and add atoms; a real contact with fewer to draw on could have another barrier", "in all of its cells the two crystals have mixed, so the interface isn't abrupt: the barrier there is that of the mixed layer found, and not of the contact's own crystal and face, and the interface energy includes the heat of that reaction, as far as this thin cell and short search let it go", "the search could add or remove atoms at the chemical potentials given, as if from a reservoir, and the interface energy includes what that gained; had the two crystals been their only source, with pure elements left over, the same cells would give 1.79 J/m², or less if those elements reacted in turn", "the calculated gap is 0.2 to 0.4 eV narrower than the measured one"]}, "run_times": ["structure search with the learned potential PET-MAD, 2 runs (113 to 174 atoms): 510 to 958 s each on 16 vCPUs (AMD EPYC).", "r²SCAN relaxation in our DFT code, 2 runs (113 to 174 atoms): 171 to 236 s each on 16 vCPUs (AMD EPYC).", "r²SCAN single point in our DFT code (174 atoms): 470 s on 60 vCPUs (AMD EPYC).", "r²SCAN single point in our DFT code (113 atoms): 103 s on 16 vCPUs (AMD EPYC)."]}